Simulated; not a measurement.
{"formula": "NaFe4Mo5O20", "space_group": "P-1", "property": "relaxed structure and formation energy", "method": {"name": "r²SCAN+U (U = 2.5 eV on Fe and 2.7 eV on Mo)", "program": "dft", "known_error": "On oxides and halides with a U in our tests, it missed measured formation enthalpies by 0.03 eV per atom and volumes by 1% on average. Its competing phases and elements may have used any of our builds. Put on one zero, their energies agreed within 0.13 meV per atom in nine of ten, but about one magnetic run in fifty ended in another state."}, "notes": ["The hull is built from a list of measured and predicted phases of these elements, in the same method. Most of those were relaxed by a learned potential and then loosely by DFT, which in a few left the potential's cell as it was.", "The energies of the metals with a U, and of O₂, F₂ and Cl₂, each have a shift that is fitted to measured formation enthalpies.", "A label such as Fe1 counts that element's sites, in the structure's order.", "The formation energy is relative to bcc Na, Fe's fitted energy, Mo's fitted energy and O₂'s fitted energy.", "Our list of phases has no other structure of this formula, so none was compared.", "Its gap is called direct or indirect in the zone of the magnetic cell, which is twice as large as the crystal's primitive cell and folds its bands.", "In our tests on oxides, the gap in r²SCAN with a U missed measured ones by 0.5 eV on average, and was about as often too wide as too narrow.", "r²SCAN+U can choose the wrong magnetic order, or give one to a crystal that really has none."], "caution": "Some of these results are doubtful; see the notes after them.", "structure": {"cell": {"a": 6.935, "b": 7.042, "c": 18.01, "alpha": 86.48, "beta": 88.05, "gamma": 78.77}, "sites": [["Na", "2i", 0.1472, 0.339, 0.2646], ["Fe", "2i", 0.1726, 0.0782, 0.1081], ["Fe", "2i", 0.1937, 0.8331, 0.4885], ["Fe", "2i", 0.2231, 0.5718, 0.8735], ["Fe", "2i", 0.2328, 0.303, 0.7321], ["Mo", "2i", 0.2287, 0.8263, 0.2825], ["Mo", "2i", 0.2562, 0.5384, 0.0853], ["Mo", "2i", 0.265, 0.0628, 0.9074], ["Mo", "2i", 0.2546, 0.3156, 0.528], ["Mo", "2i", 0.3122, 0.7815, 0.6914], ["O", "2i", 0.067, 0.6653, 0.2634], ["O", "2i", 0.086, 0.3907, 0.1247], ["O", "2i", 0.1249, 0.1344, 0.5003], ["O", "2i", 0.1446, 0.8749, 0.8823], ["O", "2i", 0.1844, 0.0393, 0.2223], ["O", "2i", 0.1738, 0.7828, 0.1042], ["O", "2i", 0.2058, 0.7999, 0.6049], ["O", "2i", 0.1848, 0.8953, 0.3731], ["O", "2i", 0.1796, 0.1277, 0.9965], ["O", "2i", 0.1925, 0.5412, 0.4773], ["O", "2i", 0.2062, 0.5993, 0.7492], ["O", "2i", 0.2304, 0.279, 0.8444], ["O", "2i", 0.2136, 0.3525, 0.6247], ["O", "2i", 0.2703, 0.5203, 0.989], ["O", "2i", 0.2609, 0.0158, 0.7298], ["O", "2i", 0.4375, 0.2906, 0.3201], ["O", "2i", 0.4778, 0.7125, 0.272], ["O", "2i", 0.4848, 0.0318, 0.093], ["O", "2i", 0.4812, 0.4537, 0.1305], ["O", "2i", 0.4965, 0.7771, 0.4844]], "relaxed_in": "r²SCAN+U (U = 2.5 eV on Fe and 2.7 eV on Mo)", "before_relaxation": {"source": "a measured one from the Crystallography Open Database", "space_group": "P-1", "cell": {"a": 6.934, "b": 7.02, "c": 17.803, "alpha": 87.47, "beta": 87.61, "gamma": 79.09}, "sites": [["Na", "2i", 0.1189, 0.3361, 0.3029], ["Fe", "2i", 0.1723, 0.0813, 0.1148], ["Fe", "2i", 0.1857, 0.8285, 0.4927], ["Fe", "2i", 0.2228, 0.5759, 0.8743], ["Fe", "2i", 0.2476, 0.3033, 0.7343], ["Mo", "2i", 0.2171, 0.826, 0.2854], ["Mo", "2i", 0.2482, 0.5446, 0.0865], ["Mo", "2i", 0.2703, 0.0615, 0.906], ["Mo", "2i", 0.2704, 0.3102, 0.5261], ["Mo", "2i", 0.3195, 0.7796, 0.6905], ["O", "2i", 0.0519, 0.6656, 0.2688], ["O", "2i", 0.0867, 0.3883, 0.1259], ["O", "2i", 0.1244, 0.1352, 0.5022], ["O", "2i", 0.1443, 0.8735, 0.881], ["O", "2i", 0.162, 0.048, 0.2324], ["O", "2i", 0.1677, 0.7869, 0.1104], ["O", "2i", 0.1817, 0.7988, 0.6086], ["O", "2i", 0.1948, 0.883, 0.3798], ["O", "2i", 0.1998, 0.1164, 0.9984], ["O", "2i", 0.2013, 0.5326, 0.4762], ["O", "2i", 0.2237, 0.6026, 0.7534], ["O", "2i", 0.2312, 0.2863, 0.8493], ["O", "2i", 0.2432, 0.3535, 0.6226], ["O", "2i", 0.2497, 0.5339, 0.9889], ["O", "2i", 0.2867, 0.0097, 0.7308], ["O", "2i", 0.4354, 0.2959, 0.3318], ["O", "2i", 0.4597, 0.7133, 0.2644], ["O", "2i", 0.4804, 0.0328, 0.1013], ["O", "2i", 0.4795, 0.4586, 0.1236], ["O", "2i", 0.4844, 0.7869, 0.4945]]}}, "values": {"formation_energy_eV_per_atom": -1.889, "energy_above_hull_meV_per_atom": 9, "band_gap_eV": 0.7, "gap_is_direct": true, "least_direct_gap_eV": 0.7, "density_g_per_cm3": 4.04, "volume_Å3_per_atom": 14.35, "magnetic_order": "antiferromagnetic", "kind_of_order_is_decided_in_this_method": true, "net_moment_μB_per_formula_unit": 0.0, "dimensions_of_bonding": 3, "is_polar": false, "nearest_neighbours_Å": {"Mo–O": 1.72, "Fe–O": 1.95, "Na–O": 2.24}, "neighbours": {"Na": "5 O at 2.24 to 2.56 Å", "Fe1, Fe2 and Fe3": "6 O at 2.02 to 2.24 Å [FeO₆ octahedron, uneven bonds, angles 76 to 104°]", "Fe4": "6 O at 1.95 to 2.10 Å [FeO₆ octahedron, angles 83 to 95°]", "Mo1, Mo2, Mo3, Mo4 and Mo5": "4 O at 1.72 to 1.85 Å [MoO₄ tetrahedron, angles 106 to 116°]", "O1 and O5": "1 Mo at 1.78 to 1.80 Å, 1 Fe at 2.05 to 2.06 Å and 1 Na at 2.25 to 2.26 Å", "O2 and O11": "1 Mo at 1.82 to 1.85 Å, 2 Fe at 2.10 to 2.24 Å and 1 Na at 2.42 to 2.56 Å", "O3, O4 and O12": "1 Mo at 1.78 to 1.82 Å and 2 Fe at 2.02 to 2.18 Å", "O6, O7, O8, O9, O10, O13, O14, O15, O17, O18, O19 and O20": "1 Mo at 1.73 to 1.79 Å and 1 Fe at 1.95 to 2.14 Å (Mo–O–Fe 140 to 168°)", "O16": "1 Mo at 1.72 Å and 1 Na at 2.24 Å"}, "shortest_distances_of_other_pairs_Å": {"Fe–Fe": 3.24, "Na–Fe": 3.27, "Fe–Mo": 3.4, "Na–Mo": 3.51}, "lowest_mixture_of_other_formulas": [{"formula": "Fe2Mo3O12", "space_group": "Pbcn", "share_of_atoms": 0.472, "formation_energy_eV_per_atom": -1.854, "structure_is_from": "the Materials Project"}, {"formula": "Fe2O3", "space_group": "R-3c", "share_of_atoms": 0.194, "formation_energy_eV_per_atom": -1.703, "structure_is_from": "the Materials Project"}, {"formula": "Na2Mo2O7", "space_group": "Cmce", "share_of_atoms": 0.183, "formation_energy_eV_per_atom": -2.091, "structure_is_from": "the Materials Project"}, {"formula": "MoO2", "space_group": "P4_2/mnm", "share_of_atoms": 0.15, "formation_energy_eV_per_atom": -2.052, "structure_is_from": "the Materials Project"}], "energy_above_that_mixture_meV_per_atom": 9}, "measured": ["Measured at an unlisted temperature: a = 6.934 Å, b = 7.020 Å, c = 17.803 Å, α = 87.47°, β = 87.61° and γ = 79.09° (Muessig et al., Acta Crystallographica B, 2003; COD 2103978). The relaxed volume is 1.3% larger. In the measured cell, the relaxed fractional coordinates put the farthest atom 0.70 Å from its measured place. One Na atom's 4 nearest O in the measured crystal lie at a mean of 2.38 Å, and in the relaxed one the same atoms lie at a mean of 2.29 Å. Either the calculation or the measurement may be at fault, since published coordinates are often much less sure than the cell.", "Measured: volume 14.16 Å³/atom (293 K, diffraction)."], "notes_on_the_results": {"notes": ["DFT reaches this structure both by itself and after a learned potential has taken the relaxation's first steps. No distortion of lower symmetry was looked for, except any that an order of spins or orbitals brings, so the crystal may be unstable against one.", "The crystal's relaxation moved far from the starting structure.", "Through its 5 O, Na shares edges with 3 Fe, and corners with 5 Mo. Through their 6 O, Fe1 and Fe4 each share edges with 1 Na and 1 Fe, and corners with 6 Mo. Through its 6 O, Fe2 shares an edge with 1 Fe, and corners with 6 Mo. Through its 6 O, Fe3 shares edges with 1 Na and 2 Fe, and corners with 6 Mo. Through its 4 O, each Mo shares corners with 0 to 2 Na and 4 to 6 Fe.", "Occupations of the d shells' natural orbitals, out of 1 for each spin, with U = 2.5 eV on Fe and 2.7 eV on Mo: Fe1, majority 1.00, 0.99 × 2, 0.98 × 2 and minority 0.96, 0.12, 0.08, 0.03 × 2; Fe2, majority 1.00, 0.99 × 2, 0.98 × 2 and minority 0.93, 0.11, 0.09, 0.03 × 2; Fe3, majority 1.00 × 2, 0.99, 0.98 × 2 and minority 0.96, 0.12, 0.08, 0.03 × 2; Fe4, majority 0.99 × 4, 0.98 and minority 0.24, 0.22, 0.11, 0.09, 0.08. Other sites are left out.", "The electrons with a U may settle in several states, and this is the lowest that a search found in this cell."]}, "run_times": {"relaxation_and_ground_state": ["The learned potential PET-OMat, first guess at the structure, which DFT may not use (60 atoms): 16 s on 4 vCPUs (Intel Xeon).", "r²SCAN+U single point, 66 runs: from 16 s (60 atoms, 24 k-points, light settings) to 7.8 min (120 atoms, 12 k-points, spin-polarised, light settings) on 16 vCPUs, summing to 3.2 h.", "r²SCAN+U search for the lowest filling of the orbitals, 3 runs (spin-polarised, light settings): from 24 min to 71 min (both of those: 60 atoms, 4 k-points) on 16 vCPUs, summing to 2.0 h.", "r²SCAN+U relaxation, 2 runs (60 atoms, spin-polarised): 5.9 min (18 k-points, 15 steps) and 10 min (24 k-points, 18 steps) on 16 vCPUs (AMD EPYC).", "r²SCAN+U single point with band energies, 2 runs (120 atoms, 24 k-points, spin-polarised): 5.3 min (bands at 37 k-points) and 7.1 min (bands at 81 k-points) on 16 vCPUs (AMD EPYC).", "Together these used 90 vCPU-hours."]}}